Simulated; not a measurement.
{"formula": "La2Ni2Ga3", "space_group": "C2/m", "property": "plasma frequency and Fermi velocity", "method": {"name": "r²SCAN", "program": "The DFT code and BoltzTraP2 26.3.1", "known_error": "In our tests on 28 metals, its plasma frequencies missed the measured ones by 13% in the median and were mostly too high, most of all in the magnets Fe and FeSn, at 1.7 and 2.6 times the measured."}, "notes": ["BoltzTraP2 interpolated the bands from 418 irreducible k-points. The sums over the Fermi surface are at 300 K, without spin–orbit coupling. The plasma frequency is Drude's, unscreened. All electrons are taken to have one mean free path λ, which isn't calculated. Correlations that make electrons heavier are left out."], "structure": {"cell": {"a": 10.868, "b": 4.066, "c": 7.102, "beta": 120.6}, "sites": [["La", "4i", 0.365, 0, 0.2289], ["Ni", "4i", 0.3685, 0, 0.797], ["Ga", "2a", 0, 0, 0], ["Ga", "4i", 0.1517, 0, 0.4366]], "relaxed_in": "r²SCAN", "starting_structure": "a calculated one from the Alexandria database"}, "values": {"plasma_frequency_eV": 3.66, "rms_fermi_velocity_1e5_m_per_s": 3.86, "resistivity_times_mean_free_path_1e-16_ohm_m2": 15.4, "lowest_plasma_frequency_eV": 3.04, "highest_plasma_frequency_eV": 4.05, "resistivity_times_mean_free_path_along_best_axis_1e-16_ohm_m2": 13.2, "resistivity_times_mean_free_path_along_worst_axis_1e-16_ohm_m2": 21.3}, "ground_state": {"method": "r²SCAN", "program": "dft", "energy_above_hull_meV_per_atom": 78, "magnetic_order": "none"}, "notes_on_the_results": {"notes": ["The plasma frequency is 4.05 eV along b, 3.80 at 9° from [10−1] and 3.04 at 18° from [101], with a root mean square of 3.66. On their own k-mesh, these sums have 0.66 states per eV and atom at the Fermi level.", "The resistivity times λ is 13.2 × 10⁻¹⁶ Ω m² at 18° from c, 13.8 along b and 21.3 at 18° from the normal to the bc plane, with a harmonic mean of 15.4."]}, "run_times": {"this_property": ["r²SCAN single point with band energies, 3 runs (7 atoms, 360 k-points): from 10 s (bands at 164 k-points) to 19 s (bands at 320 k-points) on 16 vCPUs (AMD EPYC), summing to 42 s.", "BoltzTraP2, band interpolation and Boltzmann transport, 2 runs (7 atoms, 6 bands): 4 s (164 irreducible k-points) and 5 s (418 irreducible k-points) on 4 vCPUs (AMD EPYC).", "Together these used 12 vCPU-minutes."]}}